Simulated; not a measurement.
{"formula": "Ca3Pd3Al8", "space_group": "C2/m", "property": "optical response and colour of a metal", "method": {"name": "r²SCAN", "program": "dft", "known_error": "In our tests on 21 metals, its reflectance near 633 nm missed the measured one by 4 percentage points in the median, but by 19 to 28 in copper, TiN and AuAl₂, and in an earlier test by 38 in VN."}, "notes": ["The spectrum is that of independent particles, without local fields or spin–orbit coupling. The free electrons' damping isn't calculated, but taken as 0.1 eV. The transitions between bands are smeared by 0.1 eV, and their lifetimes, which would smooth peaks and dips, are left out.", "A reflectance is a flat surface's at normal incidence, and the colour is that of its mirror reflection in daylight. They and ε are means over polarisations. The film is free-standing and has that mean ε, and the sunlight is AM1.5G. The sphere is far smaller than the wavelength, and a value for a range is a mean over photon energy.", "The lowest plasmon is taken as the first energy at which ε₁ rises through zero with an ε₂ under 2, or under 5 if that zero is sharp. The strongest peak of energy loss can lie far higher. Over 8 eV ε₁ often grazes zero, so the plasmon can be many eV wide, and another zero could have counted. Its energy hasn't been tested against measurement."], "structure": {"cell": {"a": 15.733, "b": 4.44, "c": 9.014, "beta": 123.37}, "sites": [["Ca", "2a", 0, 0, 0], ["Ca", "4i", 0.2877, 0, 0.2976], ["Pd", "2c", 0, 0, 0.5], ["Pd", "4i", 0.3345, 0, 0.0011], ["Al", "4i", 0.1344, 0, 0.4231], ["Al", "4i", 0.1394, 0, 0.8428], ["Al", "4i", 0.3446, 0, 0.7225], ["Al", "4i", 0.4951, 0, 0.325]], "relaxed_in": "r²SCAN", "starting_structure": "a calculated one from the Alexandria database"}, "values": {"unscreened_plasma_energy_of_free_electrons_eV": 3.42, "least_unscreened_plasma_energy_over_polarisations_eV": 2.25, "polarisation_of_plasmon_and_onset": "in the direction in which the crystal conducts best", "lowest_plasmon_eV": 14.11, "interband_onset_eV": null, "reflectance_percent": {"450 nm": 53, "550 nm": 60, "633 nm": 61, "650 nm": 61}, "permittivity_at_633_nm": {"ε1": -5.6, "ε2": 23}, "interband_ε2": {"0.5 eV": 52, "0.75 eV": 46, "1 eV": 40, "1.25 eV": 37, "1.5 eV": 32, "2 eV": 22, "3 eV": 13, "5 eV": 5.4}, "plasmonic_quality_−ε1/ε2_at_633_nm": 0.25, "colour_CIELAB": {"L*": 82, "a*": -1, "b*": 5, "C*": 5}, "sunlight_absorbed_by_an_opaque_piece_percent": 38, "daylight_through_a_10_nm_film_percent": 22, "width_of_hyperbolic_range_eV": 0.0, "absorption_of_a_small_sphere_in_water_um2_per_um3": {"400 to 700 nm": 16, "700 to 1350 nm": 4.1}, "mean_interband_ε2_from_800_to_2500_nm": 41}, "ground_state": {"method": "r²SCAN", "program": "dft", "energy_above_hull_meV_per_atom": 67, "magnetic_order": "none"}, "notes_on_the_results": {"notes": ["The free electrons' plasma energy is 3.42 eV (4.5 along b, 3.1 at 43° from c and 2.3 at 10° from a). The plasmon is given for light polarised in the direction in which the crystal conducts best. With the transitions between bands, the lowest plasmon lies at 14.11 eV, where that polarisation's ε₁ rises through zero and ε₂, with the free electrons' part, is 0.53.", "For light polarised in the direction in which the crystal conducts best, the ε₂ of the transitions between bands is already over 1 at 0.3 eV, the lowest energy that is looked at, so no onset is given. A clear window, in which it stays under 1 just above the plasmon, is looked for only where the plasmon lies under 5 eV.", "At 633 nm, depending on the polarisation, the reflectance runs from 57 to 64%, a contrast of 6 points by the unrounded values.", "The absorption of a small sphere of it in water has no strong, clear peak between 0.5 and 5 eV, but rises to 98 μm² per μm³ by 5 eV. The sphere's plasmon needs ε₁ near −3.5 and a small ε₂.", "From 0.3 eV, the lowest energy that is looked at, to 1.70 eV, ε₁ is negative for one polarisation and positive for another, and that is the widest of several such stretches. But to count as hyperbolic it has to be larger in size than ε₂ in both, and no such range is 0.05 eV wide. Within that stretch it comes nearest at 0.51 eV, where ε is −39 + 63i along b and 25 + 39i along a."]}, "run_times": {"this_property": ["r²SCAN single point with independent-particle optics (14 atoms, 240 k-points, 120-point k-mesh for the optics, 163 bands, k·p interpolation between the k-points): 68 s on 16 vCPUs (AMD EPYC)."]}}